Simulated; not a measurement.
{"material": "ZnO with Mg on 25% of the cation sites, with the dopants confined to every second basal plane, stress-free", "wanted": "its permittivity, stiffness and piezoelectric constants", "series": ["ZnO with 12 Mg on cation sites, in a cell of 48 formula units, stress-free: the dopants' arrangement changes", "ZnO with n Mg on cation sites, in a cell of 48 formula units, with the dopants confined to every second basal plane, stress-free: the number n changes"], "method": "Plane-wave PAW DFT in our DFT code, at 0 K, in a neutral periodic cell of 48 formula units, Zn36Mg12O48, with a smooth cutoff centred at 570 eV (510 in HSE06). Structures were searched with the learned potential PET-MAD, and relaxed on the forces of r²SCAN+rVV10. The cell's a and c are relaxed, and it keeps its hexagonal shape. Values in r²SCAN, PBEsol, LDA and HSE06 are each relaxed again in that functional, on its own lattice. Gaps are between the last filled and the first empty level on four k-points that include Γ, after a search for lower electronic states. Optical permittivities and Born charges are by perturbation theory, on k-points that our DFT code refines. The ions' harmonic response, the stiffness and the Berry phases are by finite differences on a shifted 2×2×2 k-mesh, and in HSE06 on those four points.", "definitions": "Permittivities are relative and at fixed strain, stiffnesses are at fixed field, and piezoelectric constants are the proper ones. All are those of one domain, with no part from moving walls, hopping defects or a change of phase. Axis 3 is c, from a cation to the anion that it bonds along c, and the tensors are averaged about it. d33f = e33/C33 and e31f = e31 − e33·C13/C33 are a clamped film's, kt² = e33²/(e33² + ε₀·ε33·C33), and the sound speed is the longitudinal one at open circuit. The effective polar frequency is that at which one vibration with all the Born charges' strength would give the ions' part of the permittivity. The shifts are means along axis 3, for a field or a strain along it, and linearity is tested only there. Coordinations are Hoppe's effective ones.", "known_errors": ["Mean errors of r²SCAN+rVV10 against measurements at room temperature, with marks that were set beforehand: undoped wurtzites' stiffness, 5% on 15 values (mark 10%); undoped wurtzites' piezoelectric constants, 17% on 6 values (mark 20%); undoped wurtzites' static permittivity, 8% on 5 values (mark 15%); d33 in wurtzite alloys other than AlScN, 57% on 4 values (mark 30%), which misses; their gain in d33, 37% on 6 changes with doping (mark 50%); wurtzites' optical permittivity, 12% on 11 values (mark 10%) and 37% on 5 changes with doping (mark 50%), which misses.", "For ZnO and its alloys alone, the sizes were off by these amounts: static permittivity +12 to +18% (2 values); constants e +9 to +43% (3 values); constants d +71 to +122% (2 values); stiffness −19 to +14% (5 values); optical permittivity +13 to +20% (7 values).", "Most alloys' measured values are films' or resonators', and laboratories differ by up to about half, so that error may not all be the method's. Strained films, GaN's piezoelectric constants and hosts other than AlN, GaN and ZnO weren't checked against measurements.", "Against denser k-meshes, in three alloys, the semilocal permittivities, stiffnesses and e33 moved by 0.2% at most, and the shears' e by under 2%.", "In 8 polar cells VASP, along our DFT code's patterns of shifts, differed on average by 12.6% in the ions' part of ε33, 1.2% in e33 and 0.3% in C33.", "In 12 nitride alloys, the standard deviation between two or three quasi-random arrangements was 0 to 8% in e33, 1 to 12% in d33f and 0 to 5% in ε33."], "phases": {"wurtzite": {"static_permittivity_33": {"r²SCAN+rVV10": 8.42, "r²SCAN": 8.52, "PBEsol": 9.29, "LDA": 8.74, "HSE06": 8.2}, "static_permittivity_11": {"r²SCAN+rVV10": 7.66, "r²SCAN": 7.74, "PBEsol": 8.51, "LDA": 8.04, "HSE06": 7.36}, "optical_permittivity_33": {"r²SCAN+rVV10": 3.87, "r²SCAN": 3.83, "PBEsol": 4.39, "LDA": 4.27, "HSE06": 3.47}, "optical_permittivity_11": {"r²SCAN+rVV10": 3.83, "r²SCAN": 3.8, "PBEsol": 4.36, "LDA": 4.24, "HSE06": 3.44}, "e33_C_per_m2": {"r²SCAN+rVV10": 1.41, "r²SCAN": 1.35, "PBEsol": 1.34, "LDA": 1.41, "HSE06": 1.27}, "e31_C_per_m2": {"r²SCAN+rVV10": -0.65, "r²SCAN": -0.62, "PBEsol": -0.62, "LDA": -0.66, "HSE06": -0.57}, "e15_C_per_m2": {"r²SCAN+rVV10": -0.5, "r²SCAN": -0.47, "PBEsol": -0.48, "LDA": -0.51, "HSE06": -0.43}, "d33_pm_per_V": {"r²SCAN+rVV10": 14.2, "r²SCAN": 13.1, "PBEsol": 13.6, "LDA": 13.6, "HSE06": 11.5}, "d31_pm_per_V": {"r²SCAN+rVV10": -6.6, "r²SCAN": -6.1, "PBEsol": -6.4, "LDA": -6.4, "HSE06": -5.3}, "d15_pm_per_V": {"r²SCAN+rVV10": -12.2, "r²SCAN": -11.3, "PBEsol": -12.3, "LDA": -12.6, "HSE06": -9.4}, "d33f_pm_per_V": {"r²SCAN+rVV10": 6.93, "r²SCAN": 6.67, "PBEsol": 6.83, "LDA": 6.6, "HSE06": 6.26}, "e31f_C_per_m2": {"r²SCAN+rVV10": -1.42, "r²SCAN": -1.33, "PBEsol": -1.33, "LDA": -1.43, "HSE06": -1.2}, "thickness_coupling_kt2_percent": {"r²SCAN+rVV10": 11.6, "r²SCAN": 10.7, "PBEsol": 10.0, "LDA": 10.7, "HSE06": 9.9}, "C33_GPa": {"r²SCAN+rVV10": 204, "r²SCAN": 203, "PBEsol": 196, "LDA": 214, "HSE06": 203}, "C11_GPa": {"r²SCAN+rVV10": 209, "r²SCAN": 208, "PBEsol": 199, "LDA": 216, "HSE06": 211}, "C12_GPa": {"r²SCAN+rVV10": 127, "r²SCAN": 122, "PBEsol": 118, "LDA": 131, "HSE06": 116}, "C13_GPa": {"r²SCAN+rVV10": 112, "r²SCAN": 107, "PBEsol": 104, "LDA": 116, "HSE06": 101}, "C44_GPa": {"r²SCAN+rVV10": 41, "r²SCAN": 42, "PBEsol": 39, "LDA": 40, "HSE06": 46}, "sound_speed_along_c_km_per_s": {"r²SCAN+rVV10": 6.76, "r²SCAN": 6.74, "PBEsol": 6.6, "LDA": 6.79, "HSE06": 6.74}, "gap_eV": {"r²SCAN+rVV10": 1.76, "r²SCAN": 1.8, "PBEsol": 1.23, "LDA": 1.34, "HSE06": 3.04}, "lattice_constants_A": {"r²SCAN+rVV10": [3.237, 5.163], "r²SCAN": [3.246, 5.178], "PBEsol": [3.243, 5.18], "LDA": [3.203, 5.12], "HSE06": [3.255, 5.188]}, "what_explains_them_in_r²SCAN+rVV10": {"c_over_a": 1.595, "mean_u": 0.3826, "least_and_most_buckling_of_a_column_A": [0.6, 0.61], "volume_per_cation_site_A3": 23.42, "density_g_per_cm3": 5.041, "by_element": {"Zn": {"coordination": 4.0, "bond_A": 1.97, "bader_charge_e": 1.28, "born_charge_11_33_e": [2.05, 2.05], "shift_against_O_pm_per_MV_per_cm": 0.3, "shift_against_O_pm_per_percent_of_strain": 1.39}, "Mg": {"coordination": 4.0, "bond_A": 1.96, "bader_charge_e": 1.73, "born_charge_11_33_e": [1.86, 2.03], "shift_against_O_pm_per_MV_per_cm": 0.26, "shift_against_O_pm_per_percent_of_strain": 1.37}, "O": {"coordination": 4.0, "bond_A": 1.967, "bader_charge_e": -1.39, "born_charge_11_33_e": [-2.0, -2.05]}}, "effective_polar_frequency_11_33_per_cm": [430, 404], "ions'_part_of_the_permittivity_33": {"linear": 4.56, "between fields of ±1 MV/cm": 4.56}, "with_the_ions_clamped": {"e33_C_per_m2": -0.53, "C33_GPa": 298}, "ions'_part_of_e33_C_per_m2": {"linear": 1.94, "between strains of ±0.5%": 1.94}}}}, "changes": {"from": "ZnO with Mg on 25% of the cation sites, stress-free", "the wurtzite phase's static permittivity along c": {"r²SCAN+rVV10": -0.08, "r²SCAN": -0.09, "PBEsol": -0.1, "LDA": -0.07, "HSE06": -0.09, "methods_agree_on_the_sign": "yes"}, "the wurtzite phase's e33, in C/m²": {"r²SCAN+rVV10": 0.0, "r²SCAN": 0.0, "PBEsol": 0.0, "LDA": 0.01, "HSE06": 0.0, "methods_agree_on_the_sign": "too close to tell"}, "the wurtzite phase's d33 with its plane clamped, in pm/V": {"r²SCAN+rVV10": 0.03, "r²SCAN": 0.04, "PBEsol": 0.04, "LDA": 0.07, "HSE06": 0.02, "methods_agree_on_the_sign": "too close to tell"}, "the wurtzite phase's thickness coupling kt², in %": {"r²SCAN+rVV10": 0.2, "r²SCAN": 0.2, "PBEsol": 0.1, "LDA": 0.2, "HSE06": 0.2, "methods_agree_on_the_sign": "too close to tell"}, "the wurtzite phase's C33, in GPa": {"r²SCAN+rVV10": 0, "r²SCAN": 0, "PBEsol": -1, "LDA": -1, "HSE06": -1, "methods_agree_on_the_sign": "too close to tell"}}, "r²SCAN+rVV10_structure_of_the_wurtzite_phase": {"cell_A": [[9.711, 0.0, 0.0], [0.0, 11.214, 0.0], [0.0, 0.0, 10.325]], "fractional_positions": {"Zn": "0.9999 0.9994 0.9989; 0.1674 0.2503 0.9988; 0.0001 0.1664 0.2489; 0.1656 0.4171 0.2504; 0.0005 0.9994 0.4989; 0.1662 0.2509 0.4988; 0.0002 0.1667 0.7496; 0.1675 0.4161 0.7510; 0.9990 0.6660 0.2507; 0.1668 0.9168 0.2515; 0.9990 0.4993 0.5006; 0.0009 0.6664 0.7519; 0.1666 0.9168 0.7512; 0.3342 0.1679 0.2504; 0.5004 0.4161 0.2505; 0.5005 0.2510 0.5004; 0.3328 0.1667 0.7511; 0.4999 0.4178 0.7506; 0.3334 0.6669 0.2528; 0.5007 0.9174 0.2514; 0.3330 0.6669 0.7524; 0.4991 0.9165 0.7529; 0.8323 0.2494 0.9990; 0.6661 0.1661 0.2502; 0.8338 0.4165 0.2494; 0.6661 0.9992 0.5006; 0.8335 0.2490 0.4992; 0.6673 0.1669 0.7502; 0.8322 0.4160 0.7497; 0.6662 0.5003 0.9986; 0.6675 0.6669 0.2503; 0.8327 0.9161 0.2504; 0.6675 0.4996 0.4988; 0.8334 0.7485 0.5006; 0.6660 0.6664 0.7511; 0.8343 0.9169 0.7503", "Mg": "0.9993 0.4983 0.9980; 0.1657 0.7499 0.9995; 0.1658 0.7500 0.4994; 0.3324 0.0011 0.9996; 0.5013 0.2516 0.9980; 0.3334 0.0021 0.4996; 0.3337 0.5005 0.9996; 0.4994 0.7500 0.9994; 0.3332 0.5003 0.4994; 0.5007 0.7503 0.4996; 0.6679 0.0002 0.9981; 0.8346 0.7490 0.9980", "O": "0.9998 0.9995 0.1910; 0.1667 0.2503 0.1908; 0.0002 0.1663 0.4404; 0.1668 0.4177 0.4415; 0.0003 0.0001 0.6906; 0.1667 0.2499 0.6905; 0.0002 0.1667 0.9409; 0.1673 0.4174 0.9421; 0.9996 0.4998 0.1886; 0.1664 0.7499 0.1910; 0.0002 0.6662 0.4418; 0.1682 0.9165 0.4427; 0.9999 0.4995 0.6924; 0.1665 0.7501 0.6905; 0.0005 0.6653 0.9429; 0.1675 0.9162 0.9423; 0.3333 0.0006 0.1908; 0.5006 0.2502 0.1887; 0.3337 0.1677 0.4415; 0.4995 0.4173 0.4416; 0.3333 0.0002 0.6906; 0.5001 0.2505 0.6922; 0.3350 0.1671 0.9422; 0.4991 0.4174 0.9416; 0.3333 0.5001 0.1908; 0.5000 0.7502 0.1909; 0.3334 0.6671 0.4439; 0.4988 0.9167 0.4426; 0.3331 0.5005 0.6902; 0.4997 0.7502 0.6907; 0.3327 0.6670 0.9435; 0.4996 0.9172 0.9440; 0.6669 0.9999 0.1890; 0.8330 0.2496 0.1907; 0.6662 0.1660 0.4414; 0.8335 0.4158 0.4406; 0.6664 0.9996 0.6925; 0.8336 0.2497 0.6903; 0.6658 0.1662 0.9413; 0.8328 0.4162 0.9408; 0.6668 0.5000 0.1908; 0.8335 0.7499 0.1888; 0.6663 0.6667 0.4415; 0.8331 0.9159 0.4417; 0.6666 0.5003 0.6904; 0.8336 0.7495 0.6925; 0.6665 0.6678 0.9423; 0.8331 0.9156 0.9416"}}, "run_times": ["one phase's search with PET-MAD, and its r²SCAN+rVV10 relaxations in our DFT code, 2 runs (96 atoms): 170 to 200 s each on 8 vCPUs (Intel Xeon).", "r²SCAN+rVV10 relaxations and responses to fields and strains, for 1 phase, in our DFT code (96 atoms): 9,363 s on 16 vCPUs (Intel Xeon).", "the phases relaxed again in r²SCAN, in our DFT code, with steps from PET-MAD (96 atoms): 138 s on 8 vCPUs (Intel Xeon).", "r²SCAN relaxations and responses to fields and strains, for 1 phase, in our DFT code (96 atoms): 3,389 s on 16 vCPUs (Intel Xeon).", "the phases relaxed again in PBEsol, in our DFT code, with steps from PET-MAD (96 atoms): 81 s on 8 vCPUs (Intel Xeon).", "PBEsol relaxations and responses to fields and strains, for 1 phase, in our DFT code (96 atoms): 2,185 s on 16 vCPUs (AMD EPYC).", "the phases relaxed again in LDA, in our DFT code, with steps from PET-MAD (96 atoms): 77 s on 8 vCPUs (Intel Xeon).", "LDA relaxations and responses to fields and strains, for 1 phase, in our DFT code (96 atoms): 2,173 s on 16 vCPUs (AMD EPYC).", "HSE06 relaxations and responses to fields and strains, for 1 phase, in our DFT code (96 atoms): 12,199 s on 16 vCPUs (Intel Xeon 6975P-C)."]}